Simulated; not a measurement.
{"formula": "La6AuTe2", "space_group": "P-62m", "property": "magnetic ground state among collinear orders", "method": {"name": "r²SCAN+rVV10", "program": "dft", "known_error": "On metals with no moment on V to Ni or in an f shell in our tests, it told rightly whether a magnet has a net moment or is an antiferromagnet in 4 of 7, gave moments to 7 of 18 that have no magnetic order, and made weak magnets' moments several times too large. Its competing phases and elements may have used any of our builds. Put on one zero, their energies agreed within 0.13 meV per atom in nine of ten, but about one magnetic run in fifty ended in another state."}, "notes": ["The moments are spins alone, and a site's is that within a sphere whose radius is about 0.4 of its atom's shortest bond.", "A label such as La1 counts that element's sites, in the structure's order.", "The values with spin–orbit coupling rest on a further run, with no atom moved and the spins started along c. All the others leave it out.", "The polarisation is averaged over about 0.1 eV."], "caution": "Some of these results are doubtful; see the notes after them.", "structure": {"cell": {"a": 8.89, "c": 4.147}, "sites": [["La", "3f", 0.4204, 0, 0], ["La", "3g", 0.7473, 0, 0.5], ["Au", "1a", 0, 0, 0], ["Te", "2d", "1/3", "2/3", 0.5]], "relaxed_in": "r²SCAN+rVV10", "starting_structure": "a calculated one from the Alexandria database"}, "values": {"magnetic_order": "ferromagnetic", "kind_of_order_is_decided_in_this_method": false, "net_moment_μB_per_formula_unit": 1.59, "magnetisation_T": 0.065, "site_moments_μB": {"La1": [0.2, -0.04], "La2": [0.18, 0.03]}, "spin_polarisation_at_fermi_level_percent": 5, "with_spin_orbit": {"sizes_of_spin_moments_μB": {"La": {"from": 0.03, "to": 0.19}}, "net_spin_moment_μB_per_formula_unit": 1.49}, "without_it_on_the_same_k_points": {"sizes_of_spin_moments_μB": {"La": {"from": 0.02, "to": 0.18}}, "net_spin_moment_μB_per_formula_unit": 1.39}, "list_of_orders": [{"order": "parallel spins", "energy_meV_per_magnetic_atom": -1.5}, {"order": "spins opposed in half of the La1–La1 pairs at 4.62 Å and half at 6.20 Å (0.2 μB on only 1/6 of the La)", "energy_meV_per_magnetic_atom": 1.2}, {"order": "no moments", "energy_meV_per_magnetic_atom": 18.6}]}, "ground_state": {"method": "r²SCAN+rVV10", "program": "dft", "energy_above_hull_meV_per_atom": 19}, "notes_on_the_results": {"notes": ["By their coarse meshes of k-points, the list's energies can be several meV off.", "The magnetic order is undecided, since the lowest states are too close to rank with confidence. One of them has opposed spins and no net moment, and the values are for another. The pairs that Te bridges at over 140° are La–Te–La at 6.38 Å (142°). DFT often gives a metal weak moments that the real one lacks, so this one's may not be real.", "No state is clearly lower than this one, of those found from seven collinear starts. The list's distances and energies, per magnetic atom, are from rougher runs with fewer k-points, on the structure relaxed from parallel spins. With the two compared states relaxed and with the full k-points, the best other state lies 1.5 meV per magnetic atom higher. One rougher run, whose opposed spins are slight within the atomic spheres, ended 3.8 meV per magnetic atom above parallel spins, and isn't counted among the other states. The atoms that count as magnetic here are half of the La.", "In its magnetic order, a distortion shifts atoms by up to 0.01 Å, which is averaged out in the structure that is given."]}}